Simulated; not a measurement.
{"series": "surface segregation, as the crystal changes (dopant: Sb; face: (111); cover: H)", "what_changes": "the crystal", "about": "These values are gathered from the members' own records, and the series may have further members that aren't given here. A pair of members is compared in the methods that have both. The methods disagree on it if two put it in opposite orders, each by more than any stated margin, and it's otherwise too close to tell if one is within that margin. Signs are counted likewise. A percentage is null where the mean size is within the margin. Agreement between methods doesn't show that they're right.", "quantities": [{"quantity": "the segregation energy from a deep layer to the lowest site in the outermost layer of the atoms that it replaces, with any cover left in place, in eV", "methods_and_checks": ["Plane-wave PAW DFT on slabs in the DFT code, with no zero-point terms. The structures were relaxed with r²SCAN+rVV10, and any other method is a single point on those. This sort of step missed our check against measurements. Against 6 measured segregation enthalpies on Si(001) and Ge(001), r²SCAN+rVV10 was off by 0.29 eV on average (53% of their mean size), and too low in 4. On the same structures the error was 0.30 eV (53%) in HSE06-D3(BJ), 0.26 eV (47%) in rev-vdW-DF2, 0.28 eV (51%) in RPBE. Of 9 differences over 0.3 eV between those cases, r²SCAN+rVV10 had the right sign in 8, and was off by 0.39 eV (72%) on average. The references are all one laboratory's, from growth that may not have reached equilibrium, and no compound was checked. RPBE has no dispersion term, so can put a state that dispersion binds, as it does a large adsorbed molecule, far too high. The methods' agreement is therefore also counted without it. "], "members": [{"member": "Ge", "r²SCAN+rVV10": 0.33, "HSE06-D3(BJ)": 0.34, "rev-vdW-DF2": 0.37, "RPBE": 0.43}, {"member": "Si", "r²SCAN+rVV10": 0.47, "HSE06-D3(BJ)": 0.51, "rev-vdW-DF2": 0.44, "RPBE": 0.45}], "agreement": {"margin": 0.03, "all methods but RPBE": {"on_each_member's_sign": {"agree": 2, "disagree": 0}, "on_each_pair's_order": {"agree": 1, "disagree": 0}}, "all methods": {"on_each_member's_sign": {"agree": 2, "disagree": 0}, "on_each_pair's_order": {"agree": 0, "disagree": 0, "too_close_to_tell": 1}}, "HSE06-D3(BJ) against r²SCAN+rVV10": {"on_each_member's_sign": {"agree": 2, "disagree": 0}, "on_each_pair's_order": {"agree": 1, "disagree": 0}, "mean_difference": 0.025, "mean_absolute_difference_as_percent_of_the_mean_size": 6.3, "mean_absolute_difference_in_changes_between_members_as_percent_of_their_mean_size": 21.4}, "rev-vdW-DF2 against r²SCAN+rVV10": {"on_each_member's_sign": {"agree": 2, "disagree": 0}, "on_each_pair's_order": {"agree": 1, "disagree": 0}, "mean_difference": 0.005, "mean_absolute_difference_as_percent_of_the_mean_size": 8.7, "mean_absolute_difference_in_changes_between_members_as_percent_of_their_mean_size": 50.0}, "RPBE against r²SCAN+rVV10": {"on_each_member's_sign": {"agree": 2, "disagree": 0}, "on_each_pair's_order": {"agree": 0, "disagree": 0, "too_close_to_tell": 1}, "mean_difference": 0.04, "mean_absolute_difference_as_percent_of_the_mean_size": 15.0, "mean_absolute_difference_in_changes_between_members_as_percent_of_their_mean_size": 85.7}}}, {"quantity": "the segregation energy from a deep layer to the lowest site in the second outermost layer of the atoms that it replaces, with any cover left in place, in eV", "methods_and_checks": ["Plane-wave PAW DFT on slabs in the DFT code, with no zero-point terms. The structures were relaxed with r²SCAN+rVV10, and any other method is a single point on those. This sort of step missed our check against measurements. Against 6 measured segregation enthalpies on Si(001) and Ge(001), r²SCAN+rVV10 was off by 0.29 eV on average (53% of their mean size), and too low in 4. On the same structures the error was 0.30 eV (53%) in HSE06-D3(BJ), 0.26 eV (47%) in rev-vdW-DF2, 0.28 eV (51%) in RPBE. Of 9 differences over 0.3 eV between those cases, r²SCAN+rVV10 had the right sign in 8, and was off by 0.39 eV (72%) on average. The references are all one laboratory's, from growth that may not have reached equilibrium, and no compound was checked. RPBE has no dispersion term, so can put a state that dispersion binds, as it does a large adsorbed molecule, far too high. The methods' agreement is therefore also counted without it. "], "members": [{"member": "Ge", "r²SCAN+rVV10": 0.12, "HSE06-D3(BJ)": 0.14, "rev-vdW-DF2": 0.15, "RPBE": 0.18}, {"member": "Si", "r²SCAN+rVV10": 0.12, "HSE06-D3(BJ)": 0.17, "rev-vdW-DF2": 0.11, "RPBE": 0.12}], "agreement": {"margin": 0.03, "all methods but RPBE": {"on_each_member's_sign": {"agree": 2, "disagree": 0}, "on_each_pair's_order": {"agree": 0, "disagree": 0, "too_close_to_tell": 1}}, "all methods": {"on_each_member's_sign": {"agree": 2, "disagree": 0}, "on_each_pair's_order": {"agree": 0, "disagree": 0, "too_close_to_tell": 1}}, "HSE06-D3(BJ) against r²SCAN+rVV10": {"on_each_member's_sign": {"agree": 2, "disagree": 0}, "on_each_pair's_order": {"agree": 0, "disagree": 0, "too_close_to_tell": 1}, "mean_difference": 0.035, "mean_absolute_difference_as_percent_of_the_mean_size": 29.2, "mean_absolute_difference_in_changes_between_members_as_percent_of_their_mean_size": null}, "rev-vdW-DF2 against r²SCAN+rVV10": {"on_each_member's_sign": {"agree": 2, "disagree": 0}, "on_each_pair's_order": {"agree": 0, "disagree": 0, "too_close_to_tell": 1}, "mean_difference": 0.01, "mean_absolute_difference_as_percent_of_the_mean_size": 16.7, "mean_absolute_difference_in_changes_between_members_as_percent_of_their_mean_size": null}, "RPBE against r²SCAN+rVV10": {"on_each_member's_sign": {"agree": 2, "disagree": 0}, "on_each_pair's_order": {"agree": 0, "disagree": 0, "too_close_to_tell": 1}, "mean_difference": 0.03, "mean_absolute_difference_as_percent_of_the_mean_size": 25.0, "mean_absolute_difference_in_changes_between_members_as_percent_of_their_mean_size": null}}}, {"quantity": "the segregation energy from a deep layer to a bare top site, whose covering atom goes to the gas as half a molecule, in eV", "methods_and_checks": ["Plane-wave PAW DFT on slabs in the DFT code, with no zero-point terms. The structures were relaxed with r²SCAN+rVV10, and any other method is a single point on those. This sort of step missed our check against measurements. Against 6 measured segregation enthalpies on Si(001) and Ge(001), r²SCAN+rVV10 was off by 0.29 eV on average (53% of their mean size), and too low in 4. On the same structures the error was 0.30 eV (53%) in HSE06-D3(BJ), 0.26 eV (47%) in rev-vdW-DF2, 0.28 eV (51%) in RPBE. Of 9 differences over 0.3 eV between those cases, r²SCAN+rVV10 had the right sign in 8, and was off by 0.39 eV (72%) on average. The references are all one laboratory's, from growth that may not have reached equilibrium, and no compound was checked. RPBE has no dispersion term, so can put a state that dispersion binds, as it does a large adsorbed molecule, far too high. The methods' agreement is therefore also counted without it. "], "members": [{"member": "Ge", "r²SCAN+rVV10": -1.28, "HSE06-D3(BJ)": -1.31, "rev-vdW-DF2": -1.08, "RPBE": -1.2}, {"member": "Si", "r²SCAN+rVV10": -0.94, "HSE06-D3(BJ)": -0.85, "rev-vdW-DF2": -0.99, "RPBE": -1.13}], "agreement": {"margin": 0.03, "all methods but RPBE": {"on_each_member's_sign": {"agree": 2, "disagree": 0}, "on_each_pair's_order": {"agree": 1, "disagree": 0}}, "all methods": {"on_each_member's_sign": {"agree": 2, "disagree": 0}, "on_each_pair's_order": {"agree": 1, "disagree": 0}}, "HSE06-D3(BJ) against r²SCAN+rVV10": {"on_each_member's_sign": {"agree": 2, "disagree": 0}, "on_each_pair's_order": {"agree": 1, "disagree": 0}, "mean_difference": 0.03, "mean_absolute_difference_as_percent_of_the_mean_size": 5.4, "mean_absolute_difference_in_changes_between_members_as_percent_of_their_mean_size": 35.3}, "rev-vdW-DF2 against r²SCAN+rVV10": {"on_each_member's_sign": {"agree": 2, "disagree": 0}, "on_each_pair's_order": {"agree": 1, "disagree": 0}, "mean_difference": 0.075, "mean_absolute_difference_as_percent_of_the_mean_size": 11.3, "mean_absolute_difference_in_changes_between_members_as_percent_of_their_mean_size": 73.5}, "RPBE against r²SCAN+rVV10": {"on_each_member's_sign": {"agree": 2, "disagree": 0}, "on_each_pair's_order": {"agree": 1, "disagree": 0}, "mean_difference": -0.055, "mean_absolute_difference_as_percent_of_the_mean_size": 12.2, "mean_absolute_difference_in_changes_between_members_as_percent_of_their_mean_size": 79.4}}}]}